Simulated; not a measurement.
{"formula": "RbMgUTe3", "space_group": "P2_1/m", "property": "refractive index and optical absorption", "method": {"name": "r²SCAN+rVV10 by independent particles, moved to HSE06's gap, without excitons, local fields, phonons or spin–orbit coupling", "program": "dft", "known_error": "We have no test on magnets, and in our tests on 54 other crystals with direct gaps over 1.2 eV, it missed the refractive index measured below the gap by 3% on average."}, "notes": ["Spin–orbit coupling, which is left out, splits a partly filled f shell, and may change the gap and this spectrum markedly.", "The onsets share the error of HSE06's gap. We have no test on such magnets, and in our tests on four magnetic dioxides of actinides HSE06 missed the measured gap by 0.3 eV on average.", "The remaining notes are on the crystal's structure and ground state.", "A partly filled 5f shell has several states in r²SCAN, and a calculation can end in one that is up to 0.1 eV per atom above the lowest, with another gap and another ranking of the magnetic orders.", "The ground state's moments on uranium are the spins alone, without the orbital moments that spin–orbit coupling brings. The real moments on uranium, and their order, may be quite different, or they may vanish.", "Spin–orbit coupling, which is left out, splits the 5f bands of uranium, and may change the band gap markedly.", "r²SCAN+rVV10 can choose the wrong magnetic order, or give one to a crystal that really has none."], "caution": "Some of these results are doubtful; see the notes after them.", "structure": {"cell": {"a": 9.802, "b": 4.6, "c": 10.634, "beta": 106.69}, "sites": [["Rb", "2e", 0.2097, 0.25, 0.2409], ["Mg", "2e", 0.0851, 0.25, 0.609], ["U", "2e", 0.6735, 0.25, 0.1356], ["Te", "2e", 0.1034, 0.25, 0.871], ["Te", "2e", 0.5339, 0.25, 0.8311], ["Te", "2e", 0.791, 0.25, 0.465]], "relaxed_in": "r²SCAN+rVV10", "starting_structure": "a calculated one from the Alexandria database"}, "values": {"refractive_index_at_long_wavelengths": 2.54, "electronic_permittivity": 6.47, "refractive_index_at_589_nm": 2.22, "refractive_index_at_589_nm_by_polarisation": {"at 35° from a": 2.12, "along b": 2.14, "at 19° from c": 2.39}, "birefringence_at_long_wavelengths": 0.463, "birefringence_at_589_nm": 0.271, "abbe_number": null, "onset_of_direct_absorption_at_1_per_μm_eV": 0.92, "onset_above_band_gap_eV": 0.02, "onset_of_direct_absorption_at_10_per_μm_eV": 1.44, "direct_absorption_at_589_nm_per_μm": 4.2, "efficiency_of_an_ideal_solar_cell_0.5_μm_thick_by_direct_absorption_percent": 27.8}, "ground_state": {"method": "r²SCAN+rVV10", "program": "dft", "energy_above_hull_meV_per_atom": 30, "magnetic_order": "ferromagnetic"}, "notes_on_the_results": {"notes": ["Every transition is moved up by 0.52 eV, which makes the least direct gap 0.91 eV, as in HSE06. The band gap in HSE06 is 0.89 eV, and without phonons nothing is absorbed between the two.", "The transition across r²SCAN+rVV10's least direct gap, at Γ, is weak: its Kane energy 2|p|²/m is 0.47 eV, as a mean over polarisations. The first transition at that point whose mean Kane energy is 1 eV or more lies 2.03 eV higher.", "Some polarisation reaches 1 per μm at 0.91 eV, and at 1.45 eV all of them do, a spread of 0.53 eV. The first polarisation lies along b and the last at 20° from c, 90° apart.", "Up to 8 eV, the mean ε₂, smoothed by 0.1 eV, has peaks of 3.0 at 1.5 eV, 5.8 at 4.0 eV and 8.9 at 6.0 eV.", "Light of 589 nm lies above the direct gap, so the index there is the real part of a complex one, which we haven't tested and which can change fast with the wavelength. The mean index rises by 0.2277 from 656 to 486 nm, for an Abbe number of 5.4, which doesn't count, since the crystal absorbs at or near those wavelengths.", "Sunlight (AM1.5G) offers 52.1 mA/cm² above the band gap of 0.89 eV, of which a film 500 nm thick on a mirror, with no reflection at its front, absorbs 49.8. With only the radiative loss of a perfect absorber with that gap, a film's efficiency would be 27.8%. That is as uncertain as the absorption near the edge.", "The shift exceeds the gap that it corrects, so the strength of the absorption near the edge is uncertain. Where that absorption is strong, the index is uncertain too, even at long wavelengths. In a magnet one shift for all transitions is crude, and those within an ion's own shell, which colour many such crystals, are missing. With uranium, spin–orbit coupling could lower the edge by anything from almost nothing to about 1.2 eV, and no value from this spectrum is corrected for that. If p, d or f levels of uranium and Te form a band edge, spin–orbit coupling mixes them, which can brighten a weak or forbidden transition, though not one that parity forbids, and can shrink the spread between polarisations. r²SCAN+rVV10 misplaces the f levels of uranium, so the transitions from or to them are unreliable.", "The remaining notes are on the crystal's structure and ground state.", "The gap depends on the magnetic order: on the k-points of the final runs in r²SCAN+rVV10, an order with opposed spins at +6.6 meV per U has a gap about 0.3 eV wider than the given order's.", "In r²SCAN+rVV10, a gap as narrow as this crystal's is often half the real one, or less."]}, "run_times": {"this_property": ["HSE06 single point with band energies, 2 runs (12 atoms, 18 k-points, bands at 9 k-points, spin-polarised): 9.6 to 26 min each on 16 vCPUs (Intel Xeon).", "PBEsol+U single point, 2 runs (12 atoms, 8 k-points, spin-polarised): 18 to 72 s each on 4 vCPUs (Intel Xeon).", "PBEsol+U search for the lowest filling of the orbitals (12 atoms, 8 k-points, spin-polarised, light settings): 46 s on 4 vCPUs (Intel Xeon).", "r²SCAN+rVV10 single point with independent-particle optics, 2 runs (12 atoms, 80 k-points, spin-polarised): 13 min (1 k-point for the optics, 41 empty bands) and 58 min (102 empty bands, k·p interpolation between the k-points) on 16 vCPUs (Intel Xeon).", "Together these used 29 vCPU-hours."]}}